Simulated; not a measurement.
{"formula": "NaAsI3", "space_group": "C2/m", "property": "Bader charges", "method": {"name": "r²SCAN+rVV10, with Bader's analysis of the density", "program": "our DFT code", "known_error": "In our tests on over 100 crystals, our DFT code's and VASP's mean charges of an element differed by 0.01 e in the median, and by about 0.3 e at most, in perchlorates, where our DFT code's match a calculation with all the electrons."}, "notes": ["Sites are numbered by element in the order of the structure's list, and are given only where an element's atoms differ by 0.05 e or more.", "A Bader charge is not an oxidation state: in a salt it's usually smaller, and in an alloy it also counts how the atoms share the space.", "Our own script averages the atoms' charges, and gives any maximum of the density on a bond between two like atoms of a non-metal or metalloid to those atoms.", "The values leave out spin–orbit coupling.", "The remaining notes are on the crystal's structure and ground state.", "The gap of a halide in r²SCAN+rVV10 is typically 25 to 35% too narrow, by our tests."], "values": {"mean_charges_e": {"Na": 0.86, "As": 0.39, "I": -0.42}, "charges_of_unlike_sites_e": {"I1": -0.79, "I2": -0.23}, "mean_basin_volumes_Å3": {"Na": 10.1, "As": 24.6, "I": 51.2}}, "structure": {"cell": {"a": 8.846, "b": 8.547, "c": 10.392, "beta": 86.34}, "sites": [["Na", "4g", 0, 0.2466, 0], ["As", "4i", 0.0711, 0, 0.3933], ["I", "4i", 0.2488, 0, 0.0521], ["I", "8j", 0.0827, 0.2345, 0.6875]], "relaxed_in": "r²SCAN+rVV10", "starting_structure": "a calculated one from the Alexandria database"}, "ground_state": {"method": "r²SCAN+rVV10", "program": "our DFT code", "energy_above_hull_meV_per_atom": 54, "magnetic_order": "none"}, "notes_on_the_results": {"notes": ["The basins leave out 4% of the cell, where the density is under 0.001 electrons per bohr³."]}, "run_times": {"this_property": ["Our DFT code, r²SCAN+rVV10 single point with Bader charges (10 atoms, 100 k-points): 9 s on 16 vCPUs (AMD EPYC)."]}}